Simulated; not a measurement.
{"property": "migration barrier of a dopant or an impurity", "host": "ZrSiO4", "host_structure": "zircon-type", "guest": "Cr", "defect": "interstitial Cr", "charge": 3, "unpaired_electrons": 3, "choice_of_charge": "A rough first look in r²SCAN tried the charges +3, +2, +1 and 0. This one was taken as the lowest of those over part of the gap. It needn't be the stable one at a given Fermi level.", "definition": "The highest point of the lowest path that was found on which the guest can travel without end in at least one direction, counted from the defect's lowest form (a form is a relaxed local minimum), at a fixed charge and spin. As for diffusion in equilibrium, the path needn't pass through that form, though a guest that starts there has to get out of it first. The guest may take a host atom's site while that atom stays beside it (within 3.3 Å for the lowest form, unless the path has a lower one, and about 4.7 Å on the way, or 0.3 Å more in the larger cell). It leaves out the energy to form the defect, and any trapping at others.", "method": "Plane-wave PAW DFT in our DFT code, on the host's r²SCAN lattice, with the supercell fixed and all atoms free. Forms were relaxed from many starts and joined by climbing-image elastic bands, in r²SCAN at 420 eV, in 96 sites with one mean-value k-point. The search then went on from its low forms and hops in 324 sites with the Γ point. In all it took 82 relaxations and 53 bands in r²SCAN. r²SCAN's barrier is from single points on the deciding structures, at 520 eV with one mean-value k-point. HSE06's adds to each of those the change from r²SCAN to HSE06 in the 96-site cell, where both relaxed the forms and the bands. HSE06 had no search of its own. The number of unpaired electrons was held, and a path on which it changes could be lower. A charged cell has a uniform background, and no correction, which would nearly cancel in a barrier. There is no zero-point, thermal, spin–orbit or added dispersion term.", "known_errors": "Against measured barriers of interstitials, r²SCAN missed 13 in covalent semiconductors, mostly silicon, by 0.11 eV on average (at worst 0.75 too low); 5 of H, Li and He in TiO₂, SnO₂ and In₂O₃ by 0.42 eV on average (at worst 1.15 too low); and 10 loosely measured ones, most in nitrides, by 0.43 eV on average (at worst 1.15 too low). HSE06 did about as well. None was of a halogen or in HfO₂, ZrO₂ or Al₂O₃, and a measured barrier can include trapping or be along a harder direction. The search can miss a lower form or path. A second one, with other random starts and twice the effort, moved 3 of 97 barriers by over 0.1 eV. VASP, on the same structures, came within 0.02 eV of 18 r²SCAN barriers of closed-shell defects in hosts with a gap, on average, and 0.11 at worst.", "migration_barrier_eV": {"r2SCAN": 1.35, "HSE06": 1.35}, "r2SCAN_barrier_is_for_travel": "along [0 0 1]", "directions": {"about": "These are r²SCAN's as relaxed, and those by extent count from form A. Directions and planes are in the conventional cell, and stand for their equivalents, which together may span more dimensions than one path does. All but the lowest had a lighter search, and so are upper bounds.", "r2SCAN_barriers_by_extent_of_travel_eV": {"along [0 0 1]": 1.35, "in all three dimensions": 2.74}}, "path": {"about": "Structures and energies here are r²SCAN's as relaxed, before the final single points, and energies count from form A. A letter stands for all of a form's copies by symmetry, and a hop may be taken either way. Up to five of the lowest forms are listed, with those on the path. Other atoms than those named may lie well off their sites.", "forms": {"A": {"r2SCAN_energy_eV": 0.0, "is": "Cr between the sites. Nearest to the guest are 6 O at 1.91 to 1.99 Å."}, "B": {"r2SCAN_energy_eV": 0.91, "is": "Cr between the sites. Nearest to the guest are 6 O at 1.82 to 2.05 Å."}, "C": {"r2SCAN_energy_eV": 1.54, "is": "Cr between the sites. Nearest to the guest are 5 O at 1.80 to 2.10 Å."}, "D": {"r2SCAN_energy_eV": 1.65, "is": "Cr between the sites, with a displaced Si atom 3.0 Å from it. Nearest to the guest are 5 O at 1.80 to 2.12 Å."}, "E": {"r2SCAN_energy_eV": 1.97, "is": "Cr between the sites. Nearest to the guest are 6 O at 1.79 to 2.07 Å."}}, "hops": [{"hop": 1, "between": ["A", "A"], "largest_moves": "Cr by 1.5 Å", "r2SCAN_energies_along_it_eV": [0.0, 0.69, 1.35, 0.64, 0.0], "is_the_highest": true, "its_moments_or_occupations_change_on_the_way": true}], "a_sequence_of_hops_that_repeats": [1], "at_the_highest_saddle": "Nearest to the guest are 4 O at 1.88 to 1.93 Å and 2 O at 2.23 to 2.24 Å."}, "r2SCAN_as_relaxed_by_sites_in_the_supercell_eV": {"96": 1.42, "324": 1.35, "96, for the larger cell's form and saddle": 1.42}, "structures": {"about": "The cells are the host's r²SCAN ones. The atoms are those within 4.5 Å of the guest, in Å from it, as r²SCAN relaxed them. The saddle needn't lie beside the lowest form.", "space_group": "I4_1/amd (141)", "conventional_cell_ang": [[6.624, 0.0, 0.0], [0.0, 6.624, 0.0], [0.0, 0.0, 5.988]], "supercell_ang": [[-9.935, 9.935, 8.982], [9.935, -9.935, 8.982], [9.935, 9.935, -8.982]], "lowest_form": ["Cr 0.00 0.00 0.00", "O 1.87 -0.28 0.30", "O -1.87 -0.28 -0.30", "O 0.36 -1.33 -1.43", "O -0.36 -1.33 1.43", "O 0.41 1.58 -1.14", "O -0.41 1.58 1.14", "Si -1.83 -1.61 0.73", "Si 1.83 -1.61 -0.74", "Zr 1.86 1.96 0.83", "Zr -1.86 1.96 -0.83", "O 1.70 0.59 2.64", "O -1.70 0.59 -2.65", "Zr 1.76 -1.55 2.30", "Zr -1.76 -1.55 -2.30", "Si -1.66 1.75 2.24", "Si 1.66 1.75 -2.24", "O 1.81 -2.75 0.37", "O -1.81 -2.75 -0.37", "O 2.86 1.84 -1.15", "O -2.86 1.85 1.15", "O -1.69 0.53 3.30", "O 1.68 0.53 -3.30", "O -2.88 -1.58 1.91", "O 2.88 -1.58 -1.91", "O 1.62 3.91 0.31", "O -1.62 3.91 -0.32", "O 1.68 3.03 2.68", "O -1.68 3.03 -2.68", "O 0.42 -1.50 4.10", "O -0.42 -1.50 -4.10", "O 3.83 1.83 1.19", "O -3.83 1.83 -1.20", "O 3.78 -1.50 1.84", "O -3.78 -1.50 -1.84", "Zr -1.73 -1.52 3.84", "Si 1.67 1.79 3.75", "Zr 1.73 -1.52 -3.85", "Si -1.67 1.79 -3.76"], "highest_saddle": ["Cr 0.00 0.00 0.00", "O -0.63 1.71 -0.47", "O 1.71 -0.63 0.46", "O -0.45 -1.63 -0.93", "O -1.63 -0.45 0.92", "O 0.40 1.38 1.71", "O 1.38 0.40 -1.71", "Si -1.83 -1.83 0.00", "Zr 1.88 1.88 0.00", "Si 1.64 -1.89 1.54", "Si -1.89 1.64 -1.54", "Zr -1.88 1.73 1.55", "Zr 1.73 -1.88 -1.55", "O 0.36 -1.78 2.52", "O -1.78 0.36 -2.52", "O 1.63 -3.03 0.40", "O -3.03 1.63 -0.40", "O -1.78 -2.95 1.11", "O -2.95 -1.78 -1.12", "Si 1.56 1.52 2.93", "Si 1.52 1.56 -2.94", "O 2.83 1.64 1.91", "O 1.64 2.83 -1.91", "O -1.72 0.38 3.36", "O 0.38 -1.72 -3.36", "Zr -1.72 -1.77 3.06", "Zr -1.77 -1.72 -3.07", "O 1.57 3.78 0.44", "O 3.78 1.57 -0.44", "O -1.73 3.72 1.08", "O 3.72 -1.73 -1.08", "O 2.83 -1.83 2.61", "O -1.83 2.83 -2.61", "O 1.58 0.32 4.00", "O 0.32 1.58 -4.01"]}, "warnings_in_any_run_including_those_set_aside": {"cutoff_below_recommended": "The cutoff of 420 eV is below the recommended 500 eV.", "changed_orbitals": "An atom's p, d or f electrons moved to other orbitals or atoms between two SCF runs.", "changed_spin": "The magnetic moment of an atom or the cell changed by 0.9 Bohr magnetons between two SCF runs.", "neb_electronic_states": "The barrier may be based on energies from two different electronic states.", "neb_end_point": "The first end point is at least 0.723 eV higher than another geometry on the same side of the energy maximum, so the barrier from this end point is underestimated."}, "run_times": ["a first look at one charge, with several r²SCAN relaxations side by side, in our DFT code (97 atoms): 579 s on 16 vCPUs (AMD EPYC).", "a stretch of the search, which is many r²SCAN relaxations and elastic bands, in our DFT code, 2 runs (97 atoms): 2,451 to 6,175 s each on 16 vCPUs (AMD EPYC).", "r²SCAN single point, in our DFT code, 4 runs (97 atoms): 18 to 37 s each on 16 vCPUs (AMD EPYC).", "a stretch of the search, which is many r²SCAN relaxations and elastic bands, in our DFT code (325 atoms): 2,426 s on 32 vCPUs (Intel Xeon).", "r²SCAN single point, at the higher cutoff and on the finer mesh, in our DFT code, 2 runs (325 atoms): 225 s each on 16 vCPUs (AMD EPYC).", "relaxations in r²SCAN and then in HSE06, in our DFT code (97 atoms): 172 s on 16 vCPUs (AMD EPYC).", "elastic bands in r²SCAN and then in HSE06, with their ends' relaxations, in our DFT code (97 atoms): 645 s on 16 vCPUs (AMD EPYC).", "HSE06 single point, in our DFT code (97 atoms): 114 s on 16 vCPUs (AMD EPYC)."]}